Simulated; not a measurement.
{"series": "one dangling bond's passivants (at H112, a dangling bond on As, backed by two Ga and one In) in a stack of Al₂O₃ on In₀.₅Ga₀.₅As(110), by the passivant", "what_changes": "the passivant", "about": "These values are gathered from the members' own records, and the series may have further members that aren't given here. A pair of members is compared in the methods that have both. The methods disagree on it if two put it in opposite orders, each by more than any stated margin, and it's otherwise too close to tell if one is within that margin. Signs are counted likewise. A percentage is null where the mean size is within the margin. Agreement between methods doesn't show that they're right.", "quantities": [{"quantity": "the binding energy against the free atoms or radicals, in eV, with the Fermi level at mid-gap in In₀.₅Ga₀.₅As", "methods_and_checks": ["Plane-wave PAW DFT, with waves that fade out about a cutoff of 510 eV and end at 561, the one k-point (¼, ¼, ¼) and 0.01 eV of Gaussian smearing. The meta-GGA r²SCAN and the screened hybrid HSE06 each relaxed all the atoms, at a fixed lattice. The learned potential PET-MAD proposed the forms. Each defect is in its lowest held charge, and a group such as OH is whole unless a note says otherwise. A layer's band edges are calculated apart, in the same functional on a k-mesh, and lined up by the potential at its inner atoms. They are the bulk material's, and lack a thin layer's confinement, though a monolayer's are those of the lone sheet. A crystal's have r²SCAN's shift from spin–orbit coupling, which nothing else has, and a glass's lie in the tails of its bands. Against 10 measured activation energies of H₂'s reaction with dangling bonds and of the H's loss, with zero-point terms, HSE06 was 0.35 eV off on average (16% of their size). That missed our marks, but beat predicting no change between like cases. The others' mean misses were: HISS 0.36 eV (17%), r²SCAN 0.39 eV (18%). At the Si and Ge of a channel, its barriers counted from H₂ in the gas were on average 0.33 eV too low (21%), and its energies to free an H atom 0.48 eV too high (18%). Some of the measured barriers count from H₂ dissolved in the oxide, which could move that first error by 0.1 eV (6%) either way. Those are all in Si, SiGe, SiC or SiO₂, and no other material's, passivant's or step's energy was checked. r²SCAN's anharmonic X–H stretches were on average 2.6% from 12 measured ones, some of them on free surfaces. That failed our check, as it did no better between like cases than predicting no change. Against 10 measured levels of dangling bonds at Si and SiC under SiO₂, HSE06 was 0.58 eV off on average (28% of the gap). That failed our check, as it did no better between like cases than predicting no change. On Si its +1/0 levels were on average 0.31 eV too low (28%), and its 0/−1 levels 0.13 eV too high (12%). On SiC those of a C adatom over a second-layer C, which may not be the measured centre, were 2.01 eV too high (62%). Against 46 measured levels of main-group defects in bulk crystals, placed in the middle of such stacks' channels, HSE06 gave a value for 43, and was 0.13 eV off on average (7% of the gap). That missed our marks, but beat predicting no change between like cases. Against 24 measured levels of transition metals placed likewise, HSE06 was 0.18 eV off on average (13% of the gap). That passed our check. Against 9 measured levels in insulators, which are less surely assigned, HSE06 gave a value for 7, and was 0.54 eV off on average (8% of the insulator's calculated gap), mostly too low. That missed our marks, but beat predicting no change between like cases. Against 36 measured valence offsets at insulators, HSE06 was 0.73 eV off on average (36% of their size), mostly too low. That missed our marks, but beat predicting no change between like cases. HSE06's isotropic hyperfine couplings were a median of 22% from 9 measured ones. That missed our marks, but beat predicting no change between like cases. For Al₂O₃ on In₀.₅Ga₀.₅As(110), the HSE06 barrier for holes from In₀.₅Ga₀.₅As into amorphous Al₂O₃, as a mean over its interfaces, is 1.04 eV (39%) over one laboratory's measurement. For Al₂O₃ on In₀.₅Ga₀.₅As(110), the HSE06 barrier for electrons from the valence edge of In₀.₅Ga₀.₅As into amorphous Al₂O₃, as a mean over its interfaces, is 1.63 eV (48%) under the median of 2 laboratories' measurements. On Al₂O₃ on In₀.₅Ga₀.₅As(110): Its faces' As was allowed to bond to the film's metal but not to O, which sets a large dipole. Six As and two Ga atoms there are threefold. In HSE06 the film's bands, and probably its defects' levels with them, lie 1.5 eV lower against the channel than on a cation-terminated (001) face, and the barrier for electrons is 1.2 eV in place of 2.8. Measured barriers are nearer the latter."], "members": [{"member": "Cl", "note": "At mid-gap HSE06 has the charge −1 when bare, and 0 with the passivant. The stack was built round an H atom at this site, so a larger passivant may have less room than one that was there as the insulator grew. In HSE06's charge 0 the passivant has left the defect's own atoms, and bonds to Al250. In HSE06's charge −1 the passivant has left the defect's own atoms, and bonds to Al250. In HSE06's charge −2 the passivant has left the defect's own atoms, and bonds to Al173 and Al250. Bare: In HSE06's charge 0 and −1 every held start rebonded, so that the defect left the site at which it was made, or spread into the glass. With the passivant: In HSE06's charge 0, −1 and −2 every held start rebonded, so that the defect left the site at which it was made, or spread into the glass.", "HSE06": 2.14, "HISS": 2.26, "r²SCAN": 2.39}, {"member": "F", "note": "At mid-gap HSE06 has the charge −1 when bare, and −2 with the passivant. The stack was built round an H atom at this site, so a larger passivant may have less room than one that was there as the insulator grew. In HSE06's charge 0 the passivant has left the defect's own atoms, and bonds to Al250. In HSE06's charge −1 the passivant has left the defect's own atoms, and bonds to Al250. In HSE06's charge −2 the passivant has left the defect's own atoms, and bonds to Al250. Bare: In HSE06's charge 0 and −1 every held start rebonded, so that the defect left the site at which it was made, or spread into the glass. With the passivant: In HSE06's charge 0, −1 and −2 every held start rebonded, so that the defect left the site at which it was made, or spread into the glass.", "HSE06": 4.73, "HISS": 4.91, "r²SCAN": 5.11}, {"member": "H", "note": "At mid-gap HSE06 has the charge −1 when bare, and 0 with the passivant. Bare: In HSE06's charge 0 and −1 every held start rebonded, so that the defect left the site at which it was made, or spread into the glass. With the passivant: In HSE06 these atoms have left their sites in the clean stack, by up to 1.7 Å: in charge +2, O113. The energies and levels of such a charge include that rearrangement. With the passivant: In charge +2 the atoms ended in different forms in HSE06 and r²SCAN, so part of their difference is one of structure. ", "HSE06": 1.85, "HISS": 1.92, "r²SCAN": 1.8}, {"member": "NH₂", "note": "At mid-gap HSE06 has the charge −1 when bare, and 0 with the passivant. The stack was built round an H atom at this site, so a larger passivant may have less room than one that was there as the insulator grew. In HSE06 the passivant isn't only a cap, as it also bonds to other atoms: in charge +2, Ga104; in charge +1 and 0, Al250. Such a charge's energies aren't those of one bond. Bare: In HSE06's charge 0 and −1 every held start rebonded, so that the defect left the site at which it was made, or spread into the glass. ", "HSE06": 2.14, "HISS": 2.18, "r²SCAN": 2.14}, {"member": "OH", "note": "At mid-gap HSE06 has the charge −1 when bare, and −2 with the passivant. The stack was built round an H atom at this site, so a larger passivant may have less room than one that was there as the insulator grew. In HSE06 the passivant isn't only a cap, as it also bonds to other atoms: in charge 0, Al250. Such a charge's energies aren't those of one bond. In HSE06's charge −1 the passivant has left the defect's own atoms, and bonds to Al173 and Al250. In HSE06's charge −2 the passivant has left the defect's own atoms, and bonds to Al173 and Al250. Bare: In HSE06's charge 0 and −1 every held start rebonded, so that the defect left the site at which it was made, or spread into the glass. With the passivant: In HSE06's charge −1 and −2 every held start rebonded, so that the defect left the site at which it was made, or spread into the glass. A level to a charge that stayed includes that rearrangement, which needn't be undone when the carrier returns. With the passivant: In r²SCAN charge 0 lies 0.44 eV lower, by its relaxation alone, once the defect has moved to a site nearby, which isn't counted here.", "HSE06": 3.34, "HISS": 3.5, "r²SCAN": 3.6}, {"member": "SH", "note": "At mid-gap HSE06 has the charge −1 when bare, and 0 with the passivant. The stack was built round an H atom at this site, so a larger passivant may have less room than one that was there as the insulator grew. In HSE06 the passivant isn't only a cap, as it also bonds to other atoms: in charge +1 and 0, Al250. Such a charge's energies aren't those of one bond. In HSE06's charge −1 the passivant has left the defect's own atoms, and bonds to Al173 and Al250. In HSE06's charge −2 the passivant has left the defect's own atoms, and bonds to Al173 and Al250. Bare: In HSE06's charge 0 and −1 every held start rebonded, so that the defect left the site at which it was made, or spread into the glass. With the passivant: In HSE06's charge −1 and −2 every held start rebonded, so that the defect left the site at which it was made, or spread into the glass. A level to a charge that stayed includes that rearrangement, which needn't be undone when the carrier returns. ", "HSE06": 1.09, "HISS": 1.09, "r²SCAN": 1.17}], "agreement": {"margin": 0.05, "all methods": {"on_each_member's_sign": {"agree": 6, "disagree": 0}, "on_each_pair's_order": {"agree": 14, "disagree": 0, "too_close_to_tell": 1}}, "HISS against HSE06": {"on_each_member's_sign": {"agree": 6, "disagree": 0}, "on_each_pair's_order": {"agree": 14, "disagree": 0, "too_close_to_tell": 1}, "mean_difference": 0.095, "mean_absolute_difference_as_percent_of_the_mean_size": 3.7, "mean_absolute_difference_in_changes_between_members_as_percent_of_their_mean_size": 5.8}, "r²SCAN against HSE06": {"on_each_member's_sign": {"agree": 6, "disagree": 0}, "on_each_pair's_order": {"agree": 14, "disagree": 0, "too_close_to_tell": 1}, "mean_difference": 0.153, "mean_absolute_difference_as_percent_of_the_mean_size": 6.7, "mean_absolute_difference_in_changes_between_members_as_percent_of_their_mean_size": 13.7}}}, {"quantity": "the energy that passivation takes up, in eV, with atoms exchanged with their elements and the Fermi level at mid-gap in In₀.₅Ga₀.₅As", "methods_and_checks": ["Plane-wave PAW DFT, with waves that fade out about a cutoff of 510 eV and end at 561, the one k-point (¼, ¼, ¼) and 0.01 eV of Gaussian smearing. The meta-GGA r²SCAN and the screened hybrid HSE06 each relaxed all the atoms, at a fixed lattice. The learned potential PET-MAD proposed the forms. Each defect is in its lowest held charge, and a group such as OH is whole unless a note says otherwise. A layer's band edges are calculated apart, in the same functional on a k-mesh, and lined up by the potential at its inner atoms. They are the bulk material's, and lack a thin layer's confinement, though a monolayer's are those of the lone sheet. A crystal's have r²SCAN's shift from spin–orbit coupling, which nothing else has, and a glass's lie in the tails of its bands. Against 10 measured activation energies of H₂'s reaction with dangling bonds and of the H's loss, with zero-point terms, HSE06 was 0.35 eV off on average (16% of their size). That missed our marks, but beat predicting no change between like cases. The others' mean misses were: HISS 0.36 eV (17%), r²SCAN 0.39 eV (18%). At the Si and Ge of a channel, its barriers counted from H₂ in the gas were on average 0.33 eV too low (21%), and its energies to free an H atom 0.48 eV too high (18%). Some of the measured barriers count from H₂ dissolved in the oxide, which could move that first error by 0.1 eV (6%) either way. Those are all in Si, SiGe, SiC or SiO₂, and no other material's, passivant's or step's energy was checked. r²SCAN's anharmonic X–H stretches were on average 2.6% from 12 measured ones, some of them on free surfaces. That failed our check, as it did no better between like cases than predicting no change. Against 10 measured levels of dangling bonds at Si and SiC under SiO₂, HSE06 was 0.58 eV off on average (28% of the gap). That failed our check, as it did no better between like cases than predicting no change. On Si its +1/0 levels were on average 0.31 eV too low (28%), and its 0/−1 levels 0.13 eV too high (12%). On SiC those of a C adatom over a second-layer C, which may not be the measured centre, were 2.01 eV too high (62%). Against 46 measured levels of main-group defects in bulk crystals, placed in the middle of such stacks' channels, HSE06 gave a value for 43, and was 0.13 eV off on average (7% of the gap). That missed our marks, but beat predicting no change between like cases. Against 24 measured levels of transition metals placed likewise, HSE06 was 0.18 eV off on average (13% of the gap). That passed our check. Against 9 measured levels in insulators, which are less surely assigned, HSE06 gave a value for 7, and was 0.54 eV off on average (8% of the insulator's calculated gap), mostly too low. That missed our marks, but beat predicting no change between like cases. Against 36 measured valence offsets at insulators, HSE06 was 0.73 eV off on average (36% of their size), mostly too low. That missed our marks, but beat predicting no change between like cases. HSE06's isotropic hyperfine couplings were a median of 22% from 9 measured ones. That missed our marks, but beat predicting no change between like cases. For Al₂O₃ on In₀.₅Ga₀.₅As(110), the HSE06 barrier for holes from In₀.₅Ga₀.₅As into amorphous Al₂O₃, as a mean over its interfaces, is 1.04 eV (39%) over one laboratory's measurement. For Al₂O₃ on In₀.₅Ga₀.₅As(110), the HSE06 barrier for electrons from the valence edge of In₀.₅Ga₀.₅As into amorphous Al₂O₃, as a mean over its interfaces, is 1.63 eV (48%) under the median of 2 laboratories' measurements. On Al₂O₃ on In₀.₅Ga₀.₅As(110): Its faces' As was allowed to bond to the film's metal but not to O, which sets a large dipole. Six As and two Ga atoms there are threefold. In HSE06 the film's bands, and probably its defects' levels with them, lie 1.5 eV lower against the channel than on a cation-terminated (001) face, and the barrier for electrons is 1.2 eV in place of 2.8. Measured barriers are nearer the latter."], "members": [{"member": "Cl", "note": "At mid-gap HSE06 has the charge −1 when bare, and 0 with the passivant. The stack was built round an H atom at this site, so a larger passivant may have less room than one that was there as the insulator grew. In HSE06's charge 0 the passivant has left the defect's own atoms, and bonds to Al250. In HSE06's charge −1 the passivant has left the defect's own atoms, and bonds to Al250. In HSE06's charge −2 the passivant has left the defect's own atoms, and bonds to Al173 and Al250. Bare: In HSE06's charge 0 and −1 every held start rebonded, so that the defect left the site at which it was made, or spread into the glass. With the passivant: In HSE06's charge 0, −1 and −2 every held start rebonded, so that the defect left the site at which it was made, or spread into the glass.", "HSE06": -0.83, "HISS": -1.06, "r²SCAN": -1.1}, {"member": "F", "note": "At mid-gap HSE06 has the charge −1 when bare, and −2 with the passivant. The stack was built round an H atom at this site, so a larger passivant may have less room than one that was there as the insulator grew. In HSE06's charge 0 the passivant has left the defect's own atoms, and bonds to Al250. In HSE06's charge −1 the passivant has left the defect's own atoms, and bonds to Al250. In HSE06's charge −2 the passivant has left the defect's own atoms, and bonds to Al250. Bare: In HSE06's charge 0 and −1 every held start rebonded, so that the defect left the site at which it was made, or spread into the glass. With the passivant: In HSE06's charge 0, −1 and −2 every held start rebonded, so that the defect left the site at which it was made, or spread into the glass.", "HSE06": -3.96, "HISS": -4.26, "r²SCAN": -4.26}, {"member": "H", "note": "At mid-gap HSE06 has the charge −1 when bare, and 0 with the passivant. Bare: In HSE06's charge 0 and −1 every held start rebonded, so that the defect left the site at which it was made, or spread into the glass. With the passivant: In HSE06 these atoms have left their sites in the clean stack, by up to 1.7 Å: in charge +2, O113. The energies and levels of such a charge include that rearrangement. With the passivant: In charge +2 the atoms ended in different forms in HSE06 and r²SCAN, so part of their difference is one of structure. ", "HSE06": 0.42, "HISS": 0.34, "r²SCAN": 0.54}, {"member": "NH₂", "note": "At mid-gap HSE06 has the charge −1 when bare, and 0 with the passivant. The stack was built round an H atom at this site, so a larger passivant may have less room than one that was there as the insulator grew. In HSE06 the passivant isn't only a cap, as it also bonds to other atoms: in charge +2, Ga104; in charge +1 and 0, Al250. Such a charge's energies aren't those of one bond. Bare: In HSE06's charge 0 and −1 every held start rebonded, so that the defect left the site at which it was made, or spread into the glass. ", "HSE06": -0.66, "HISS": -0.83, "r²SCAN": -0.65}, {"member": "O in place of the As", "note": "At mid-gap HSE06 has the charge −1 when bare, and 0 with the passivant. Bare: In HSE06's charge 0 and −1 every held start rebonded, so that the defect left the site at which it was made, or spread into the glass.", "HSE06": -1.42, "HISS": -1.47, "r²SCAN": -1.41}, {"member": "OH", "note": "At mid-gap HSE06 has the charge −1 when bare, and −2 with the passivant. The stack was built round an H atom at this site, so a larger passivant may have less room than one that was there as the insulator grew. In HSE06 the passivant isn't only a cap, as it also bonds to other atoms: in charge 0, Al250. Such a charge's energies aren't those of one bond. In HSE06's charge −1 the passivant has left the defect's own atoms, and bonds to Al173 and Al250. In HSE06's charge −2 the passivant has left the defect's own atoms, and bonds to Al173 and Al250. Bare: In HSE06's charge 0 and −1 every held start rebonded, so that the defect left the site at which it was made, or spread into the glass. With the passivant: In HSE06's charge −1 and −2 every held start rebonded, so that the defect left the site at which it was made, or spread into the glass. A level to a charge that stayed includes that rearrangement, which needn't be undone when the carrier returns. With the passivant: In r²SCAN charge 0 lies 0.44 eV lower, by its relaxation alone, once the defect has moved to a site nearby, which isn't counted here.", "HSE06": -2.95, "HISS": -3.27, "r²SCAN": -3.15}, {"member": "S in place of the As", "note": "At mid-gap HSE06 has the charge −1 when bare, and 0 with the passivant. Bare: In HSE06's charge 0 and −1 every held start rebonded, so that the defect left the site at which it was made, or spread into the glass. ", "HSE06": -0.72, "HISS": -0.71, "r²SCAN": -0.61}, {"member": "SH", "note": "At mid-gap HSE06 has the charge −1 when bare, and 0 with the passivant. The stack was built round an H atom at this site, so a larger passivant may have less room than one that was there as the insulator grew. In HSE06 the passivant isn't only a cap, as it also bonds to other atoms: in charge +1 and 0, Al250. Such a charge's energies aren't those of one bond. In HSE06's charge −1 the passivant has left the defect's own atoms, and bonds to Al173 and Al250. In HSE06's charge −2 the passivant has left the defect's own atoms, and bonds to Al173 and Al250. Bare: In HSE06's charge 0 and −1 every held start rebonded, so that the defect left the site at which it was made, or spread into the glass. With the passivant: In HSE06's charge −1 and −2 every held start rebonded, so that the defect left the site at which it was made, or spread into the glass. A level to a charge that stayed includes that rearrangement, which needn't be undone when the carrier returns. ", "HSE06": 0.25, "HISS": 0.14, "r²SCAN": 0.27}, {"member": "Se in place of the As", "note": "At mid-gap HSE06 has the charge −1 when bare, and 0 with the passivant. Bare: In HSE06's charge 0 and −1 every held start rebonded, so that the defect left the site at which it was made, or spread into the glass.", "HSE06": -0.75, "HISS": -0.74, "r²SCAN": -0.62}], "agreement": {"margin": 0.05, "all methods": {"on_each_member's_sign": {"agree": 9, "disagree": 0}, "on_each_pair's_order": {"agree": 33, "disagree": 2, "too_close_to_tell": 1}}, "HISS against HSE06": {"on_each_member's_sign": {"agree": 9, "disagree": 0}, "on_each_pair's_order": {"agree": 33, "disagree": 2, "too_close_to_tell": 1}, "mean_difference": -0.138, "mean_absolute_difference_as_percent_of_the_mean_size": 10.7, "mean_absolute_difference_in_changes_between_members_as_percent_of_their_mean_size": 9.4}, "r²SCAN against HSE06": {"on_each_member's_sign": {"agree": 9, "disagree": 0}, "on_each_pair's_order": {"agree": 33, "disagree": 0, "too_close_to_tell": 3}, "mean_difference": -0.0411, "mean_absolute_difference_as_percent_of_the_mean_size": 9.8, "mean_absolute_difference_in_changes_between_members_as_percent_of_their_mean_size": 12.2}}}, {"quantity": "the level 0/−1 with the passivant, in eV over the valence edge of In₀.₅Ga₀.₅As", "methods_and_checks": ["Plane-wave PAW DFT, with waves that fade out about a cutoff of 510 eV and end at 561, the one k-point (¼, ¼, ¼) and 0.01 eV of Gaussian smearing. The meta-GGA r²SCAN and the screened hybrid HSE06 each relaxed all the atoms, at a fixed lattice. The learned potential PET-MAD proposed the forms. Each defect is in its lowest held charge, and a group such as OH is whole unless a note says otherwise. A layer's band edges are calculated apart, in the same functional on a k-mesh, and lined up by the potential at its inner atoms. They are the bulk material's, and lack a thin layer's confinement, though a monolayer's are those of the lone sheet. A crystal's have r²SCAN's shift from spin–orbit coupling, which nothing else has, and a glass's lie in the tails of its bands. Against 10 measured activation energies of H₂'s reaction with dangling bonds and of the H's loss, with zero-point terms, HSE06 was 0.35 eV off on average (16% of their size). That missed our marks, but beat predicting no change between like cases. The others' mean misses were: HISS 0.36 eV (17%), r²SCAN 0.39 eV (18%). At the Si and Ge of a channel, its barriers counted from H₂ in the gas were on average 0.33 eV too low (21%), and its energies to free an H atom 0.48 eV too high (18%). Some of the measured barriers count from H₂ dissolved in the oxide, which could move that first error by 0.1 eV (6%) either way. Those are all in Si, SiGe, SiC or SiO₂, and no other material's, passivant's or step's energy was checked. r²SCAN's anharmonic X–H stretches were on average 2.6% from 12 measured ones, some of them on free surfaces. That failed our check, as it did no better between like cases than predicting no change. Against 10 measured levels of dangling bonds at Si and SiC under SiO₂, HSE06 was 0.58 eV off on average (28% of the gap). That failed our check, as it did no better between like cases than predicting no change. On Si its +1/0 levels were on average 0.31 eV too low (28%), and its 0/−1 levels 0.13 eV too high (12%). On SiC those of a C adatom over a second-layer C, which may not be the measured centre, were 2.01 eV too high (62%). Against 46 measured levels of main-group defects in bulk crystals, placed in the middle of such stacks' channels, HSE06 gave a value for 43, and was 0.13 eV off on average (7% of the gap). That missed our marks, but beat predicting no change between like cases. Against 24 measured levels of transition metals placed likewise, HSE06 was 0.18 eV off on average (13% of the gap). That passed our check. Against 9 measured levels in insulators, which are less surely assigned, HSE06 gave a value for 7, and was 0.54 eV off on average (8% of the insulator's calculated gap), mostly too low. That missed our marks, but beat predicting no change between like cases. Against 36 measured valence offsets at insulators, HSE06 was 0.73 eV off on average (36% of their size), mostly too low. That missed our marks, but beat predicting no change between like cases. HSE06's isotropic hyperfine couplings were a median of 22% from 9 measured ones. That missed our marks, but beat predicting no change between like cases. For Al₂O₃ on In₀.₅Ga₀.₅As(110), the HSE06 barrier for holes from In₀.₅Ga₀.₅As into amorphous Al₂O₃, as a mean over its interfaces, is 1.04 eV (39%) over one laboratory's measurement. For Al₂O₃ on In₀.₅Ga₀.₅As(110), the HSE06 barrier for electrons from the valence edge of In₀.₅Ga₀.₅As into amorphous Al₂O₃, as a mean over its interfaces, is 1.63 eV (48%) under the median of 2 laboratories' measurements. On Al₂O₃ on In₀.₅Ga₀.₅As(110): Its faces' As was allowed to bond to the film's metal but not to O, which sets a large dipole. Six As and two Ga atoms there are threefold. In HSE06 the film's bands, and probably its defects' levels with them, lie 1.5 eV lower against the channel than on a cation-terminated (001) face, and the barrier for electrons is 1.2 eV in place of 2.8. Measured barriers are nearer the latter."], "members": [{"member": "Cl", "note": "The stack was built round an H atom at this site, so a larger passivant may have less room than one that was there as the insulator grew. In HSE06's charge 0 the passivant has left the defect's own atoms, and bonds to Al250. In HSE06's charge −1 the passivant has left the defect's own atoms, and bonds to Al250. In HSE06's charge −2 the passivant has left the defect's own atoms, and bonds to Al173 and Al250. Bare: In HSE06's charge 0 and −1 every held start rebonded, so that the defect left the site at which it was made, or spread into the glass. With the passivant: In HSE06's charge 0, −1 and −2 every held start rebonded, so that the defect left the site at which it was made, or spread into the glass.", "HSE06": 0.26, "HISS": 0.21, "TASK": -0.01, "r²SCAN": 0.01}, {"member": "F", "note": "In HSE06 these two charges are never the lowest together. The stack was built round an H atom at this site, so a larger passivant may have less room than one that was there as the insulator grew. In HSE06's charge 0 the passivant has left the defect's own atoms, and bonds to Al250. In HSE06's charge −1 the passivant has left the defect's own atoms, and bonds to Al250. In HSE06's charge −2 the passivant has left the defect's own atoms, and bonds to Al250. Bare: In HSE06's charge 0 and −1 every held start rebonded, so that the defect left the site at which it was made, or spread into the glass. With the passivant: In HSE06's charge 0, −1 and −2 every held start rebonded, so that the defect left the site at which it was made, or spread into the glass.", "HSE06": 0.16, "HISS": 0.09, "TASK": -0.1, "r²SCAN": -0.1}, {"member": "OH", "note": "The stack was built round an H atom at this site, so a larger passivant may have less room than one that was there as the insulator grew. In HSE06 the passivant isn't only a cap, as it also bonds to other atoms: in charge 0, Al250. Such a charge's energies aren't those of one bond. In HSE06's charge −1 the passivant has left the defect's own atoms, and bonds to Al173 and Al250. In HSE06's charge −2 the passivant has left the defect's own atoms, and bonds to Al173 and Al250. Bare: In HSE06's charge 0 and −1 every held start rebonded, so that the defect left the site at which it was made, or spread into the glass. With the passivant: In HSE06's charge −1 and −2 every held start rebonded, so that the defect left the site at which it was made, or spread into the glass. A level to a charge that stayed includes that rearrangement, which needn't be undone when the carrier returns. With the passivant: In r²SCAN charge 0 lies 0.44 eV lower, by its relaxation alone, once the defect has moved to a site nearby, which isn't counted here.", "HSE06": -0.21, "HISS": -0.14, "TASK": -0.57, "r²SCAN": -0.55}, {"member": "SH", "note": "In HSE06 these two charges are never the lowest together. The stack was built round an H atom at this site, so a larger passivant may have less room than one that was there as the insulator grew. In HSE06 the passivant isn't only a cap, as it also bonds to other atoms: in charge +1 and 0, Al250. Such a charge's energies aren't those of one bond. In HSE06's charge −1 the passivant has left the defect's own atoms, and bonds to Al173 and Al250. In HSE06's charge −2 the passivant has left the defect's own atoms, and bonds to Al173 and Al250. Bare: In HSE06's charge 0 and −1 every held start rebonded, so that the defect left the site at which it was made, or spread into the glass. With the passivant: In HSE06's charge −1 and −2 every held start rebonded, so that the defect left the site at which it was made, or spread into the glass. A level to a charge that stayed includes that rearrangement, which needn't be undone when the carrier returns. ", "HSE06": 0.45, "HISS": 0.54, "TASK": 0.32, "r²SCAN": 0.18}], "agreement": {"margin": 0.05, "HISS against HSE06": {"on_each_member's_sign": {"agree": 4, "disagree": 0}, "on_each_pair's_order": {"agree": 6, "disagree": 0}, "mean_difference": 0.01, "mean_absolute_difference_as_percent_of_the_mean_size": 25.9, "mean_absolute_difference_in_changes_between_members_as_percent_of_their_mean_size": 28.8}, "TASK against HSE06": {"on_each_member's_sign": {"agree": 2, "disagree": 1, "too_close_to_tell": 1}, "on_each_pair's_order": {"agree": 6, "disagree": 0}, "mean_difference": -0.255, "mean_absolute_difference_as_percent_of_the_mean_size": 94.4, "mean_absolute_difference_in_changes_between_members_as_percent_of_their_mean_size": 33.7}, "r²SCAN against HSE06": {"on_each_member's_sign": {"agree": 2, "disagree": 1, "too_close_to_tell": 1}, "on_each_pair's_order": {"agree": 6, "disagree": 0}, "mean_difference": -0.28, "mean_absolute_difference_as_percent_of_the_mean_size": 103.7, "mean_absolute_difference_in_changes_between_members_as_percent_of_their_mean_size": 13.5}}}, {"quantity": "the level −1/−2 with the passivant, in eV over the valence edge of In₀.₅Ga₀.₅As", "methods_and_checks": ["Plane-wave PAW DFT, with waves that fade out about a cutoff of 510 eV and end at 561, the one k-point (¼, ¼, ¼) and 0.01 eV of Gaussian smearing. The meta-GGA r²SCAN and the screened hybrid HSE06 each relaxed all the atoms, at a fixed lattice. The learned potential PET-MAD proposed the forms. Each defect is in its lowest held charge, and a group such as OH is whole unless a note says otherwise. A layer's band edges are calculated apart, in the same functional on a k-mesh, and lined up by the potential at its inner atoms. They are the bulk material's, and lack a thin layer's confinement, though a monolayer's are those of the lone sheet. A crystal's have r²SCAN's shift from spin–orbit coupling, which nothing else has, and a glass's lie in the tails of its bands. Against 10 measured activation energies of H₂'s reaction with dangling bonds and of the H's loss, with zero-point terms, HSE06 was 0.35 eV off on average (16% of their size). That missed our marks, but beat predicting no change between like cases. The others' mean misses were: HISS 0.36 eV (17%), r²SCAN 0.39 eV (18%). At the Si and Ge of a channel, its barriers counted from H₂ in the gas were on average 0.33 eV too low (21%), and its energies to free an H atom 0.48 eV too high (18%). Some of the measured barriers count from H₂ dissolved in the oxide, which could move that first error by 0.1 eV (6%) either way. Those are all in Si, SiGe, SiC or SiO₂, and no other material's, passivant's or step's energy was checked. r²SCAN's anharmonic X–H stretches were on average 2.6% from 12 measured ones, some of them on free surfaces. That failed our check, as it did no better between like cases than predicting no change. Against 10 measured levels of dangling bonds at Si and SiC under SiO₂, HSE06 was 0.58 eV off on average (28% of the gap). That failed our check, as it did no better between like cases than predicting no change. On Si its +1/0 levels were on average 0.31 eV too low (28%), and its 0/−1 levels 0.13 eV too high (12%). On SiC those of a C adatom over a second-layer C, which may not be the measured centre, were 2.01 eV too high (62%). Against 46 measured levels of main-group defects in bulk crystals, placed in the middle of such stacks' channels, HSE06 gave a value for 43, and was 0.13 eV off on average (7% of the gap). That missed our marks, but beat predicting no change between like cases. Against 24 measured levels of transition metals placed likewise, HSE06 was 0.18 eV off on average (13% of the gap). That passed our check. Against 9 measured levels in insulators, which are less surely assigned, HSE06 gave a value for 7, and was 0.54 eV off on average (8% of the insulator's calculated gap), mostly too low. That missed our marks, but beat predicting no change between like cases. Against 36 measured valence offsets at insulators, HSE06 was 0.73 eV off on average (36% of their size), mostly too low. That missed our marks, but beat predicting no change between like cases. HSE06's isotropic hyperfine couplings were a median of 22% from 9 measured ones. That missed our marks, but beat predicting no change between like cases. For Al₂O₃ on In₀.₅Ga₀.₅As(110), the HSE06 barrier for holes from In₀.₅Ga₀.₅As into amorphous Al₂O₃, as a mean over its interfaces, is 1.04 eV (39%) over one laboratory's measurement. For Al₂O₃ on In₀.₅Ga₀.₅As(110), the HSE06 barrier for electrons from the valence edge of In₀.₅Ga₀.₅As into amorphous Al₂O₃, as a mean over its interfaces, is 1.63 eV (48%) under the median of 2 laboratories' measurements. On Al₂O₃ on In₀.₅Ga₀.₅As(110): Its faces' As was allowed to bond to the film's metal but not to O, which sets a large dipole. Six As and two Ga atoms there are threefold. In HSE06 the film's bands, and probably its defects' levels with them, lie 1.5 eV lower against the channel than on a cation-terminated (001) face, and the barrier for electrons is 1.2 eV in place of 2.8. Measured barriers are nearer the latter."], "members": [{"member": "Cl", "note": "The stack was built round an H atom at this site, so a larger passivant may have less room than one that was there as the insulator grew. In HSE06's charge 0 the passivant has left the defect's own atoms, and bonds to Al250. In HSE06's charge −1 the passivant has left the defect's own atoms, and bonds to Al250. In HSE06's charge −2 the passivant has left the defect's own atoms, and bonds to Al173 and Al250. Bare: In HSE06's charge 0 and −1 every held start rebonded, so that the defect left the site at which it was made, or spread into the glass. With the passivant: In HSE06's charge 0, −1 and −2 every held start rebonded, so that the defect left the site at which it was made, or spread into the glass.", "HSE06": 0.26, "HISS": 0.48, "TASK": 0.01, "r²SCAN": 0.08}, {"member": "F", "note": "In HSE06 these two charges are never the lowest together. The stack was built round an H atom at this site, so a larger passivant may have less room than one that was there as the insulator grew. In HSE06's charge 0 the passivant has left the defect's own atoms, and bonds to Al250. In HSE06's charge −1 the passivant has left the defect's own atoms, and bonds to Al250. In HSE06's charge −2 the passivant has left the defect's own atoms, and bonds to Al250. Bare: In HSE06's charge 0 and −1 every held start rebonded, so that the defect left the site at which it was made, or spread into the glass. With the passivant: In HSE06's charge 0, −1 and −2 every held start rebonded, so that the defect left the site at which it was made, or spread into the glass.", "HSE06": -0.06, "HISS": 0.11, "TASK": -0.48, "r²SCAN": -0.31}, {"member": "OH", "note": "The stack was built round an H atom at this site, so a larger passivant may have less room than one that was there as the insulator grew. In HSE06 the passivant isn't only a cap, as it also bonds to other atoms: in charge 0, Al250. Such a charge's energies aren't those of one bond. In HSE06's charge −1 the passivant has left the defect's own atoms, and bonds to Al173 and Al250. In HSE06's charge −2 the passivant has left the defect's own atoms, and bonds to Al173 and Al250. Bare: In HSE06's charge 0 and −1 every held start rebonded, so that the defect left the site at which it was made, or spread into the glass. With the passivant: In HSE06's charge −1 and −2 every held start rebonded, so that the defect left the site at which it was made, or spread into the glass. A level to a charge that stayed includes that rearrangement, which needn't be undone when the carrier returns. With the passivant: In r²SCAN charge 0 lies 0.44 eV lower, by its relaxation alone, once the defect has moved to a site nearby, which isn't counted here.", "HSE06": 0.11, "HISS": 0.23, "TASK": -0.02, "r²SCAN": -0.07}, {"member": "SH", "note": "In HSE06 these two charges are never the lowest together. The stack was built round an H atom at this site, so a larger passivant may have less room than one that was there as the insulator grew. In HSE06 the passivant isn't only a cap, as it also bonds to other atoms: in charge +1 and 0, Al250. Such a charge's energies aren't those of one bond. In HSE06's charge −1 the passivant has left the defect's own atoms, and bonds to Al173 and Al250. In HSE06's charge −2 the passivant has left the defect's own atoms, and bonds to Al173 and Al250. Bare: In HSE06's charge 0 and −1 every held start rebonded, so that the defect left the site at which it was made, or spread into the glass. With the passivant: In HSE06's charge −1 and −2 every held start rebonded, so that the defect left the site at which it was made, or spread into the glass. A level to a charge that stayed includes that rearrangement, which needn't be undone when the carrier returns. ", "HSE06": 0.32, "HISS": 0.48, "TASK": 0.22, "r²SCAN": 0.14}], "agreement": {"margin": 0.05, "HISS against HSE06": {"on_each_member's_sign": {"agree": 3, "disagree": 1}, "on_each_pair's_order": {"agree": 5, "disagree": 0, "too_close_to_tell": 1}, "mean_difference": 0.167, "mean_absolute_difference_as_percent_of_the_mean_size": 89.3, "mean_absolute_difference_in_changes_between_members_as_percent_of_their_mean_size": 24.0}, "TASK against HSE06": {"on_each_member's_sign": {"agree": 2, "disagree": 0, "too_close_to_tell": 2}, "on_each_pair's_order": {"agree": 5, "disagree": 0, "too_close_to_tell": 1}, "mean_difference": -0.225, "mean_absolute_difference_as_percent_of_the_mean_size": 120.0, "mean_absolute_difference_in_changes_between_members_as_percent_of_their_mean_size": 83.7}, "r²SCAN against HSE06": {"on_each_member's_sign": {"agree": 3, "disagree": 1}, "on_each_pair's_order": {"agree": 6, "disagree": 0}, "mean_difference": -0.198, "mean_absolute_difference_as_percent_of_the_mean_size": 105.3, "mean_absolute_difference_in_changes_between_members_as_percent_of_their_mean_size": 16.3}}}, {"quantity": "the level 0/−2 with the passivant, in eV over the valence edge of In₀.₅Ga₀.₅As", "methods_and_checks": ["Plane-wave PAW DFT, with waves that fade out about a cutoff of 510 eV and end at 561, the one k-point (¼, ¼, ¼) and 0.01 eV of Gaussian smearing. The meta-GGA r²SCAN and the screened hybrid HSE06 each relaxed all the atoms, at a fixed lattice. The learned potential PET-MAD proposed the forms. Each defect is in its lowest held charge, and a group such as OH is whole unless a note says otherwise. A layer's band edges are calculated apart, in the same functional on a k-mesh, and lined up by the potential at its inner atoms. They are the bulk material's, and lack a thin layer's confinement, though a monolayer's are those of the lone sheet. A crystal's have r²SCAN's shift from spin–orbit coupling, which nothing else has, and a glass's lie in the tails of its bands. Against 10 measured activation energies of H₂'s reaction with dangling bonds and of the H's loss, with zero-point terms, HSE06 was 0.35 eV off on average (16% of their size). That missed our marks, but beat predicting no change between like cases. The others' mean misses were: HISS 0.36 eV (17%), r²SCAN 0.39 eV (18%). At the Si and Ge of a channel, its barriers counted from H₂ in the gas were on average 0.33 eV too low (21%), and its energies to free an H atom 0.48 eV too high (18%). Some of the measured barriers count from H₂ dissolved in the oxide, which could move that first error by 0.1 eV (6%) either way. Those are all in Si, SiGe, SiC or SiO₂, and no other material's, passivant's or step's energy was checked. r²SCAN's anharmonic X–H stretches were on average 2.6% from 12 measured ones, some of them on free surfaces. That failed our check, as it did no better between like cases than predicting no change. Against 10 measured levels of dangling bonds at Si and SiC under SiO₂, HSE06 was 0.58 eV off on average (28% of the gap). That failed our check, as it did no better between like cases than predicting no change. On Si its +1/0 levels were on average 0.31 eV too low (28%), and its 0/−1 levels 0.13 eV too high (12%). On SiC those of a C adatom over a second-layer C, which may not be the measured centre, were 2.01 eV too high (62%). Against 46 measured levels of main-group defects in bulk crystals, placed in the middle of such stacks' channels, HSE06 gave a value for 43, and was 0.13 eV off on average (7% of the gap). That missed our marks, but beat predicting no change between like cases. Against 24 measured levels of transition metals placed likewise, HSE06 was 0.18 eV off on average (13% of the gap). That passed our check. Against 9 measured levels in insulators, which are less surely assigned, HSE06 gave a value for 7, and was 0.54 eV off on average (8% of the insulator's calculated gap), mostly too low. That missed our marks, but beat predicting no change between like cases. Against 36 measured valence offsets at insulators, HSE06 was 0.73 eV off on average (36% of their size), mostly too low. That missed our marks, but beat predicting no change between like cases. HSE06's isotropic hyperfine couplings were a median of 22% from 9 measured ones. That missed our marks, but beat predicting no change between like cases. For Al₂O₃ on In₀.₅Ga₀.₅As(110), the HSE06 barrier for holes from In₀.₅Ga₀.₅As into amorphous Al₂O₃, as a mean over its interfaces, is 1.04 eV (39%) over one laboratory's measurement. For Al₂O₃ on In₀.₅Ga₀.₅As(110), the HSE06 barrier for electrons from the valence edge of In₀.₅Ga₀.₅As into amorphous Al₂O₃, as a mean over its interfaces, is 1.63 eV (48%) under the median of 2 laboratories' measurements. On Al₂O₃ on In₀.₅Ga₀.₅As(110): Its faces' As was allowed to bond to the film's metal but not to O, which sets a large dipole. Six As and two Ga atoms there are threefold. In HSE06 the film's bands, and probably its defects' levels with them, lie 1.5 eV lower against the channel than on a cation-terminated (001) face, and the barrier for electrons is 1.2 eV in place of 2.8. Measured barriers are nearer the latter."], "members": [{"member": "F", "note": "The stack was built round an H atom at this site, so a larger passivant may have less room than one that was there as the insulator grew. In HSE06's charge 0 the passivant has left the defect's own atoms, and bonds to Al250. In HSE06's charge −1 the passivant has left the defect's own atoms, and bonds to Al250. In HSE06's charge −2 the passivant has left the defect's own atoms, and bonds to Al250. Bare: In HSE06's charge 0 and −1 every held start rebonded, so that the defect left the site at which it was made, or spread into the glass. With the passivant: In HSE06's charge 0, −1 and −2 every held start rebonded, so that the defect left the site at which it was made, or spread into the glass.", "HSE06": 0.05, "HISS": 0.1, "TASK": -0.29, "r²SCAN": -0.2}, {"member": "SH", "note": "The stack was built round an H atom at this site, so a larger passivant may have less room than one that was there as the insulator grew. In HSE06 the passivant isn't only a cap, as it also bonds to other atoms: in charge +1 and 0, Al250. Such a charge's energies aren't those of one bond. In HSE06's charge −1 the passivant has left the defect's own atoms, and bonds to Al173 and Al250. In HSE06's charge −2 the passivant has left the defect's own atoms, and bonds to Al173 and Al250. Bare: In HSE06's charge 0 and −1 every held start rebonded, so that the defect left the site at which it was made, or spread into the glass. With the passivant: In HSE06's charge −1 and −2 every held start rebonded, so that the defect left the site at which it was made, or spread into the glass. A level to a charge that stayed includes that rearrangement, which needn't be undone when the carrier returns. ", "HSE06": 0.39, "HISS": 0.51, "TASK": 0.27, "r²SCAN": 0.16}], "agreement": {"margin": 0.05, "HISS against HSE06": {"on_each_member's_sign": {"agree": 1, "disagree": 0, "too_close_to_tell": 1}, "on_each_pair's_order": {"agree": 1, "disagree": 0}, "mean_difference": 0.085, "mean_absolute_difference_as_percent_of_the_mean_size": 38.6, "mean_absolute_difference_in_changes_between_members_as_percent_of_their_mean_size": 20.6}, "TASK against HSE06": {"on_each_member's_sign": {"agree": 1, "disagree": 0, "too_close_to_tell": 1}, "on_each_pair's_order": {"agree": 1, "disagree": 0}, "mean_difference": -0.23, "mean_absolute_difference_as_percent_of_the_mean_size": 104.5, "mean_absolute_difference_in_changes_between_members_as_percent_of_their_mean_size": 64.7}, "r²SCAN against HSE06": {"on_each_member's_sign": {"agree": 1, "disagree": 0, "too_close_to_tell": 1}, "on_each_pair's_order": {"agree": 1, "disagree": 0}, "mean_difference": -0.24, "mean_absolute_difference_as_percent_of_the_mean_size": 109.1, "mean_absolute_difference_in_changes_between_members_as_percent_of_their_mean_size": 5.9}}}, {"quantity": "the level +1/0 with the passivant, in eV over the valence edge of In₀.₅Ga₀.₅As", "methods_and_checks": ["Plane-wave PAW DFT, with waves that fade out about a cutoff of 510 eV and end at 561, the one k-point (¼, ¼, ¼) and 0.01 eV of Gaussian smearing. The meta-GGA r²SCAN and the screened hybrid HSE06 each relaxed all the atoms, at a fixed lattice. The learned potential PET-MAD proposed the forms. Each defect is in its lowest held charge, and a group such as OH is whole unless a note says otherwise. A layer's band edges are calculated apart, in the same functional on a k-mesh, and lined up by the potential at its inner atoms. They are the bulk material's, and lack a thin layer's confinement, though a monolayer's are those of the lone sheet. A crystal's have r²SCAN's shift from spin–orbit coupling, which nothing else has, and a glass's lie in the tails of its bands. Against 10 measured activation energies of H₂'s reaction with dangling bonds and of the H's loss, with zero-point terms, HSE06 was 0.35 eV off on average (16% of their size). That missed our marks, but beat predicting no change between like cases. The others' mean misses were: HISS 0.36 eV (17%), r²SCAN 0.39 eV (18%). At the Si and Ge of a channel, its barriers counted from H₂ in the gas were on average 0.33 eV too low (21%), and its energies to free an H atom 0.48 eV too high (18%). Some of the measured barriers count from H₂ dissolved in the oxide, which could move that first error by 0.1 eV (6%) either way. Those are all in Si, SiGe, SiC or SiO₂, and no other material's, passivant's or step's energy was checked. r²SCAN's anharmonic X–H stretches were on average 2.6% from 12 measured ones, some of them on free surfaces. That failed our check, as it did no better between like cases than predicting no change. Against 10 measured levels of dangling bonds at Si and SiC under SiO₂, HSE06 was 0.58 eV off on average (28% of the gap). That failed our check, as it did no better between like cases than predicting no change. On Si its +1/0 levels were on average 0.31 eV too low (28%), and its 0/−1 levels 0.13 eV too high (12%). On SiC those of a C adatom over a second-layer C, which may not be the measured centre, were 2.01 eV too high (62%). Against 46 measured levels of main-group defects in bulk crystals, placed in the middle of such stacks' channels, HSE06 gave a value for 43, and was 0.13 eV off on average (7% of the gap). That missed our marks, but beat predicting no change between like cases. Against 24 measured levels of transition metals placed likewise, HSE06 was 0.18 eV off on average (13% of the gap). That passed our check. Against 9 measured levels in insulators, which are less surely assigned, HSE06 gave a value for 7, and was 0.54 eV off on average (8% of the insulator's calculated gap), mostly too low. That missed our marks, but beat predicting no change between like cases. Against 36 measured valence offsets at insulators, HSE06 was 0.73 eV off on average (36% of their size), mostly too low. That missed our marks, but beat predicting no change between like cases. HSE06's isotropic hyperfine couplings were a median of 22% from 9 measured ones. That missed our marks, but beat predicting no change between like cases. For Al₂O₃ on In₀.₅Ga₀.₅As(110), the HSE06 barrier for holes from In₀.₅Ga₀.₅As into amorphous Al₂O₃, as a mean over its interfaces, is 1.04 eV (39%) over one laboratory's measurement. For Al₂O₃ on In₀.₅Ga₀.₅As(110), the HSE06 barrier for electrons from the valence edge of In₀.₅Ga₀.₅As into amorphous Al₂O₃, as a mean over its interfaces, is 1.63 eV (48%) under the median of 2 laboratories' measurements. On Al₂O₃ on In₀.₅Ga₀.₅As(110): Its faces' As was allowed to bond to the film's metal but not to O, which sets a large dipole. Six As and two Ga atoms there are threefold. In HSE06 the film's bands, and probably its defects' levels with them, lie 1.5 eV lower against the channel than on a cation-terminated (001) face, and the barrier for electrons is 1.2 eV in place of 2.8. Measured barriers are nearer the latter."], "members": [{"member": "O in place of the As", "note": "Bare: In HSE06's charge 0 and −1 every held start rebonded, so that the defect left the site at which it was made, or spread into the glass.", "HSE06": -0.54, "HISS": -0.56, "TASK": -0.74, "r²SCAN": -0.74}, {"member": "Se in place of the As", "note": "Bare: In HSE06's charge 0 and −1 every held start rebonded, so that the defect left the site at which it was made, or spread into the glass.", "HSE06": -0.15, "HISS": -0.04, "TASK": -0.26, "r²SCAN": -0.31}], "agreement": {"margin": 0.05, "HISS against HSE06": {"on_each_member's_sign": {"agree": 1, "disagree": 0, "too_close_to_tell": 1}, "on_each_pair's_order": {"agree": 1, "disagree": 0}, "mean_difference": 0.045, "mean_absolute_difference_as_percent_of_the_mean_size": 18.8, "mean_absolute_difference_in_changes_between_members_as_percent_of_their_mean_size": 33.3}, "TASK against HSE06": {"on_each_member's_sign": {"agree": 2, "disagree": 0}, "on_each_pair's_order": {"agree": 1, "disagree": 0}, "mean_difference": -0.155, "mean_absolute_difference_as_percent_of_the_mean_size": 44.9, "mean_absolute_difference_in_changes_between_members_as_percent_of_their_mean_size": 23.1}, "r²SCAN against HSE06": {"on_each_member's_sign": {"agree": 2, "disagree": 0}, "on_each_pair's_order": {"agree": 1, "disagree": 0}, "mean_difference": -0.18, "mean_absolute_difference_as_percent_of_the_mean_size": 52.2, "mean_absolute_difference_in_changes_between_members_as_percent_of_their_mean_size": 10.3}}}]}